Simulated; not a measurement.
{"formula": "BaVO3", "space_group": "Pm-3m", "property": "Raman spectrum", "method": {"name": "harmonic modes at Γ, from force constants by displacements in r²SCAN+U", "program": "The DFT code, with our own scripts for the modes and their symmetries", "known_error": "In our tests on 8 metals, half of 23 measured Raman lines were met within 2.1%, but three were 13 to 15% off."}, "notes": ["Scattering by magnons is left out.", "The k-points can move a metal's low modes far: in our tests a denser mesh raised one by half in one metal, and made a large imaginary one real in another.", "The remaining notes are on the crystal's structure and ground state.", "A real form can lie above another if it is made at high pressure or temperature. DFT can also misrank two forms, as r²SCAN puts rutile above anatase, and hcp Co above bcc.", "r²SCAN+U can choose the wrong magnetic order, or give one to a crystal that really has none.", "A U can give moments to a compound with one d electron that really has none, as it does the metal SrVO₃, and VO₂, whose ions really pair."], "caution": "Some of these results are doubtful; see the notes after them.", "structure": {"cell": {"a": 3.939}, "sites": [["Ba", "1a", 0, 0, 0], ["V", "1b", 0.5, 0.5, 0.5], ["O", "3c", 0, 0.5, 0.5]], "relaxed_in": "r²SCAN+U (U = 1 eV on V)", "starting_structure": "a calculated one from the Materials Project"}, "values": {"lines_allowed_by_symmetry": 0, "strongest_line_cm-1": null, "strongest_line_percent_of_area": null, "strongest_line_efficiency_1e-9_per_cm_per_sr": 0, "total_efficiency_1e-9_per_cm_per_sr": 0, "lines": [], "optical_modes_by_where_symmetry_allows_them": {"infrared": "3T1u", "neither Raman nor infrared": "T2u"}}, "ground_state": {"method": "r²SCAN+U", "program": "dft", "energy_above_hull_meV_per_atom": 95, "magnetic_order": "ferromagnetic"}, "notes_on_the_results": {"notes": ["There is no first-order Raman line. Weaker scattering by pairs of phonons isn't calculated.", "Its harmonic spectrum, by frozen waves, has a mode of 430i cm⁻¹ at X, so the crystal may distort at 0 K, and all of this is for the undistorted structure. r²SCAN can invent an imaginary mode in a magnetic metal: in our test it gave a stable ferromagnet (hcp Co) a large one, in two programs.", "The remaining notes are on the crystal's structure and ground state.", "Another structure of this formula, one from the Materials Project in space group C2, lies 29 meV per atom below the crystal.", "The lowest calculated mixture of competing phases rests on the fitted energy of V, with which that metal's compounds are usually off by 0.1 eV for each of its atoms, and seldom by over 0.3. Alloys and other metal-rich compounds of V are left out in r²SCAN+U, and one of them might lower the mixture.", "The V ions lie on a symmetry axis and, by a rough count from the net moment, may have their d level partly filled, and no run started from a Jahn–Teller distortion that alternates from ion to ion. So r²SCAN+U could have missed a gap that needs such a distortion, or an order of the orbitals or charges.", "The crystal comes out as a metal with its U, which suits insulators: a U favours moments, and an order of charges or orbitals that would open a gap can be missed."]}, "run_times": {"this_property": ["r²SCAN+U finite-difference Γ-point phonons with their ground state (5 atoms, 1,458 k-points, spin-polarised): 44 s on 16 vCPUs (AMD EPYC)."]}}